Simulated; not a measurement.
{"formula": "CoNi2P", "space_group": "Pnma", "property": "band gap", "method": {"name": "HSE06, without phonons or spin–orbit coupling", "program": "dft", "known_error": "In our tests HSE06 closed several narrow gaps, of up to 0.3 eV, and an optical one of 0.75 eV. A zero can also be false where the real crystal has a lower symmetry."}, "notes": ["The run keeps the crystal's symmetry, so it could miss a gap that needs orbitals or charges to order.", "The remaining notes are on the crystal's structure and ground state.", "r²SCAN puts the magnetic metals Cr, Fe and Co too low in energy beside many of their compounds, so one that has been made can seem unstable, most of all where that element is among its competing phases.", "r²SCAN can give a metal moments that are too large, or that the real one lacks, and can choose the wrong order."], "values": {"band_gap_eV": 0.0}, "structure": {"cell": {"a": 6.15, "b": 6.541, "c": 4.367}, "sites": [["Co", "4c", 0.0242, 0.25, 0.1004], ["Ni", "8d", 0.176, 0.0593, 0.612], ["P", "4c", 0.3782, 0.25, 0.9202]], "relaxed_in": "r²SCAN", "starting_structure": "a calculated one from the Alexandria database"}, "ground_state": {"method": "r²SCAN", "program": "dft", "energy_above_hull_meV_per_atom": 88, "band_gap_eV": 0.0, "magnetic_order": "ferromagnetic"}, "notes_on_the_results": {"notes": ["Neither spin has a gap at the Fermi level in HSE06."]}, "run_times": {"this_property": ["HSE06 single point with band energies (16 atoms, 72 k-points, bands at 11 k-points, spin-polarised): 4.3 min on 16 vCPUs (Intel Xeon).", "HSE06 single point (16 atoms, 72 k-points, spin-polarised): 47 s on 16 vCPUs (AMD EPYC).", "Together these used 82 vCPU-minutes."]}}